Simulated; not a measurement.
{"material": "amorphous SiO₂/largely crystalline HfO₂ with an oxide layer of 75% Li and 25% Dy", "family": "dipole layers between amorphous silica and largely crystalline hafnia", "design": {"dopant": "Li", "codopant": "Dy", "share": 25}, "added_cations_1e14_per_cm2": {"Dy": 1.81, "Li": 5.44}, "method": "Learned potentials made this structure. NEP89 quenched the two films, and PET-MAD relaxed them, and then, with every mass set to 25 u, melted the middle of the stack at 5000 K, held it at 3200 K for 4.5 ps, cooled it to 1400 K in 9 ps and then to 100 K, and relaxed it. r²SCAN in our DFT code at 500 eV (PAW, Γ point, dipole correction) then relaxed it for up to 12 steps, towards 0.12 eV/Å. Atoms tagged 0 stayed where the potentials put them, and those tagged 2 moved as one body. The undoped stacks' and crystalline oxides' values were calculated beforehand in our DFT code, with the same PAW files. A threshold shift is the vacuum step of a blank, which is the same stack with a layer of HfO₂, less this stack's. The learned potential is poor for open 4f shells, so it melted Y in place of Dy, and only the DFT relaxation tells the two apart. There Dy is trivalent, with its 4f electrons held in the core, so their levels are left out of the gap.", "check_against_measurements": "This method missed its check: for six elements, differences between mean shifts were 0.32 V off, where 0.25 was allowed and predicting no change gives 0.44. That supports a large change's direction, and not its size. The other quantities are unchecked. Measured with Dy alone, in other stacks: about −0.25 V from a 1 nm cap, of which an unknown share reached the interface (Van Elshocht et al., Journal of Vacuum Science and Technology B 27, 209, 2009). No measured shift was compared for Li.", "limits": "There is no silicon channel, gate metal or fixed charge, and the layer was put at the interface by hand. The potentials have no explicit long-range electrostatics. PET-MAD's energies favour large dipoles more than r²SCAN's do, so it probably exaggerates differences between layers. The slab's free faces can set its gap. The melt's height is fixed by an assumed volume for each oxide, which the added thickness mostly repeats.", "note": "This is one small glass. Its step scatters from glass to glass by 0.6 to 1.2 V, depending on the layer, so only the mean of many is a prediction. A state's shares are as our DFT code divides it among the atoms, and another division would give other shares.", "caution": "Some of these results are doubtful; see the notes after them.", "zero_of_the_shifts": "The blank only adds HfO₂ to HfO₂, which should shift nothing, yet its vacuum step lies 0.26 ± 0.05 V from that of the stack with no layer, for an unknown cause. So the zero of these shifts is unsure by about that much, and those from the blank were mostly more negative than the measured ones.", "threshold_shift_of_all_cells_V": {"mean": -0.707, "standard_error": 0.075, "cells": 128, "mean_from_the_stack_with_no_layer": -0.443}, "r2SCAN": {"vacuum_step_hafnia_less_silica_eV": 0.299, "slab_gap_eV": 4.042, "highest_filled_state_shares": {"Si": 0.0, "O": 0.95, "Hf": 0.05, "Li": 0.0, "Dy": 0.0}, "lowest_empty_state_shares": {"Si": 0.24, "O": 0.7, "Hf": 0.0, "Li": 0.05, "Dy": 0.0}, "threshold_shift_V": -1.9, "largest_force_left_eV_per_angstrom": 0.066, "dopants": {"Dy": {"effective_coordination_number": 5.64, "oxygen_bond_angstrom": 2.321, "share_of_its_oxygens_on_Si": 0.6, "share_of_its_oxygens_on_Hf": 0.5}, "Li": {"effective_coordination_number": 3.22, "oxygen_bond_angstrom": 1.967, "share_of_its_oxygens_on_Si": 0.53, "share_of_its_oxygens_on_Hf": 0.6}}, "Si_O_Si_bridges": 44, "oxygens_on_one_Si": 8, "O_O_bonds": 0}, "structure_from_the_learned_potentials": {"cell_angstrom": [10.5, 10.5, 27.0], "elements": "Si Si Si Si O Si O O O O O O O O Si O Si O O O O Si Si O Si O Si Si O Si O Si O O Si O O Si Si O Si O O O Si O Si O O O O O O O O Si O O O Si O O O O O O Si O O O Si O O O O Hf Hf Hf O O Hf O Hf O Hf O O Hf O O Hf Hf O O Hf Hf O O Hf Hf O O O O Hf O O Hf O Hf O O Hf O O O O O O O Hf O O O O Hf Hf O O O O O Hf Hf O O O O O O O O Hf Hf Li Li O Li O Li Dy Dy O O Li O O Li", "tags": "10110101010010101001100110010000001010010001110011011111001011010101111012222222211112211112212111111122111221212121221211121121221112221212222211111111111111", "positions_angstrom": [[9.735, 0.178, 13.702], [0.029, 0.477, 6.019], [5.703, 1.229, 10.846], [1.452, 0.761, 9.709], [0.359, 4.674, 5.38], [10.064, 3.266, 10.426], [9.82, 3.483, 7.402], [7.358, 8.893, 11.86], [0.684, 6.24, 7.59], [10.124, 6.817, 12.812], [0.181, 1.954, 5.368], [3.672, 9.9, 7.672], [0.127, 6.903, 10.194], [10.15, 7.222, 5.391], [4.686, 3.81, 9.373], [7.643, 7.976, 5.469], [10.396, 5.895, 8.972], [6.54, 6.491, 7.267], [8.519, 3.264, 5.099], [5.125, 0.034, 9.836], [1.53, 8.312, 11.871], [5.299, 6.483, 8.279], [2.772, 0.63, 7.07], [4.069, 4.197, 12.866], [8.2, 10.104, 11.218], [7.267, 3.893, 7.322], [9.726, 9.904, 8.54], [2.833, 4.279, 11.887], [4.418, 3.445, 7.771], [9.18, 8.419, 5.896], [9.658, 9.838, 5.22], [4.358, 3.107, 6.2], [4.987, 6.878, 5.188], [2.139, 1.494, 8.298], [0.407, 3.117, 13.232], [1.559, 10.446, 6.228], [3.901, 9.072, 12.481], [0.732, 6.16, 5.96], [6.57, 6.749, 5.679], [5.367, 8.034, 8.786], [3.713, 6.039, 5.851], [9.44, 8.628, 7.515], [3.912, 6.239, 7.455], [5.564, 2.642, 10.026], [4.4, 9.31, 9.034], [1.909, 5.636, 11.793], [8.556, 4.02, 8.276], [9.779, 0.637, 7.464], [5.074, 1.258, 12.326], [0.484, 4.244, 14.35], [2.232, 6.563, 5.458], [0.453, 1.949, 10.15], [5.394, 5.287, 9.38], [7.278, 0.942, 11.116], [8.618, 3.206, 9.676], [0.806, 6.866, 11.724], [7.074, 5.351, 5.028], [8.817, 5.601, 8.599], [9.914, 3.604, 11.98], [9.993, 3.36, 5.791], [0.429, 4.435, 9.605], [2.359, 0.273, 10.95], [3.708, 4.437, 5.503], [0.696, 9.926, 9.206], [3.584, 1.677, 6.111], [1.89, 3.01, 12.474], [7.146, 3.866, 5.697], [3.264, 3.918, 10.24], [3.225, 8.622, 9.901], [8.612, 9.854, 9.659], [2.8, 9.186, 11.354], [5.812, 2.971, 5.467], [9.647, 5.785, 16.287], [0.696, 6.779, 21.919], [7.699, 6.779, 21.912], [4.199, 0.16, 20.441], [5.948, 2.824, 21.542], [7.698, 0.162, 20.443], [5.948, 4.295, 20.149], [9.45, 6.824, 19.956], [9.447, 2.824, 21.548], [4.377, 8.155, 17.658], [4.02, 9.846, 16.492], [0.714, 2.987, 18.015], [0.655, 9.722, 16.626], [5.949, 6.823, 19.956], [9.449, 4.295, 20.158], [4.146, 4.369, 16.73], [0.74, 5.694, 18.259], [4.171, 5.704, 18.361], [7.77, 9.663, 16.304], [7.699, 5.41, 20.438], [7.694, 3.972, 21.969], [7.584, 8.195, 17.776], [0.699, 5.412, 20.444], [7.913, 4.589, 16.337], [5.261, 2.891, 15.798], [9.469, 0.464, 16.441], [0.743, 4.374, 16.486], [2.389, 1.863, 17.873], [5.977, 0.213, 16.444], [2.529, 3.155, 16.1], [2.445, 1.575, 19.959], [2.447, 9.548, 20.158], [9.338, 1.87, 17.827], [9.466, 3.259, 16.3], [2.381, 8.516, 16.12], [0.696, 0.162, 20.444], [5.95, 1.572, 19.958], [5.986, 6.956, 17.885], [2.444, 6.826, 19.96], [8.22, 10.378, 14.277], [4.198, 5.411, 20.44], [5.854, 5.59, 16.4], [4.2, 6.777, 21.914], [0.735, 8.231, 18.063], [9.447, 9.546, 20.152], [4.199, 3.97, 21.967], [4.113, 0.422, 18.262], [5.949, 9.544, 20.152], [5.906, 1.73, 17.784], [7.697, 0.473, 18.301], [7.795, 5.691, 18.23], [0.698, 1.53, 21.919], [4.109, 0.06, 14.604], [9.496, 7.094, 17.809], [2.448, 2.824, 21.544], [2.303, 0.514, 16.397], [7.697, 9.221, 21.969], [0.695, 9.222, 21.97], [0.685, 0.454, 18.342], [4.187, 2.979, 18.176], [2.465, 7.087, 17.755], [2.447, 8.074, 21.546], [4.199, 9.219, 21.968], [0.698, 3.972, 21.972], [0.412, 9.747, 14.367], [7.698, 1.529, 21.918], [2.508, 5.669, 16.338], [4.197, 1.528, 21.913], [2.448, 4.297, 20.155], [9.448, 1.575, 19.962], [5.948, 8.073, 21.542], [9.447, 8.073, 21.542], [6.45, 6.508, 14.786], [8.421, 7.416, 12.256], [9.525, 8.415, 16.186], [9.464, 5.376, 13.942], [7.456, 2.964, 17.686], [10.258, 7.917, 14.451], [4.028, 2.254, 14.091], [5.838, 9.691, 13.442], [7.728, 5.199, 14.522], [10.369, 1.697, 13.745], [2.476, 9.398, 14.086], [9.56, 10.384, 12.069], [6.435, 8.448, 15.153], [1.911, 3.449, 8.856]]}, "structure_after_r2SCAN": {"cell_angstrom": [10.5, 10.5, 27.0], "elements": "Si Si Si Si O Si O O O O O O O O Si O Si O O O O Si Si O Si O Si Si O Si O Si O O Si O O Si Si O Si O O O Si O Si O O O O O O O O Si O O O Si O O O O O O Si O O O Si O O O O Hf Hf Hf O O Hf O Hf O Hf O O Hf O O Hf Hf O O Hf Hf O O Hf Hf O O O O Hf O O Hf O Hf O O Hf O O O O O O O Hf O O O O Hf Hf O O O O O Hf Hf O O O O O O O O Hf Hf Li Li O Li O Li Dy Dy O O Li O O Li", "tags": "10110101010010101001100110010000001010010001110011011111001011010101111012222222211112211112212111111122111221212121221211121121221112221212222211111111111111", "positions_angstrom": [[9.65, 0.492, 13.522], [0.029, 0.477, 6.019], [5.64, 1.292, 10.768], [1.453, 0.788, 9.714], [0.359, 4.674, 5.38], [10.067, 3.311, 10.357], [9.82, 3.483, 7.402], [7.392, 8.895, 11.934], [0.684, 6.24, 7.59], [10.076, 7.066, 12.671], [0.181, 1.954, 5.368], [3.672, 9.9, 7.672], [0.145, 7.042, 10.089], [10.15, 7.222, 5.391], [4.69, 3.85, 9.345], [7.643, 7.976, 5.469], [10.388, 5.942, 8.964], [6.54, 6.491, 7.267], [8.519, 3.264, 5.099], [5.092, 0.08, 9.769], [1.6, 8.444, 11.877], [5.299, 6.483, 8.279], [2.772, 0.63, 7.07], [4.039, 4.451, 12.725], [8.161, 10.087, 11.193], [7.267, 3.893, 7.322], [9.726, 9.904, 8.54], [2.799, 4.481, 11.759], [4.418, 3.445, 7.771], [9.18, 8.419, 5.896], [9.658, 9.838, 5.22], [4.358, 3.107, 6.2], [4.987, 6.878, 5.188], [2.139, 1.494, 8.298], [0.366, 3.396, 13.083], [1.559, 10.446, 6.228], [4.09, 9.126, 12.325], [0.732, 6.16, 5.96], [6.57, 6.749, 5.679], [5.374, 8.04, 8.771], [3.713, 6.039, 5.851], [9.44, 8.628, 7.515], [3.912, 6.239, 7.455], [5.608, 2.685, 9.925], [4.406, 9.314, 9.014], [1.874, 5.813, 11.636], [8.556, 4.02, 8.276], [9.779, 0.637, 7.464], [4.954, 1.474, 12.195], [0.488, 4.634, 14.054], [2.232, 6.563, 5.458], [0.494, 2.013, 10.14], [5.422, 5.309, 9.38], [7.159, 0.878, 11.138], [8.617, 3.166, 9.637], [0.78, 7.057, 11.634], [7.074, 5.351, 5.028], [8.817, 5.601, 8.599], [9.848, 3.796, 11.85], [9.993, 3.36, 5.791], [0.433, 4.48, 9.555], [2.415, 0.324, 10.913], [3.708, 4.437, 5.503], [0.678, 9.958, 9.232], [3.584, 1.677, 6.111], [1.858, 3.211, 12.355], [7.146, 3.866, 5.697], [3.252, 3.997, 10.157], [3.21, 8.632, 9.851], [8.566, 9.855, 9.62], [2.89, 9.244, 11.31], [5.812, 2.971, 5.467], [9.636, 6.44, 15.799], [0.63, 7.455, 21.5], [7.634, 7.454, 21.492], [4.133, 0.836, 20.022], [5.882, 3.5, 21.122], [7.633, 0.838, 20.024], [5.883, 4.971, 19.73], [9.385, 7.499, 19.537], [9.382, 3.5, 21.129], [4.234, 8.797, 17.513], [4.028, 10.348, 16.201], [0.643, 3.614, 17.611], [0.627, 10.31, 16.298], [5.884, 7.498, 19.537], [9.383, 4.971, 19.738], [4.062, 4.979, 16.344], [0.652, 6.323, 17.855], [4.113, 6.343, 17.916], [7.724, 10.334, 16.201], [7.633, 6.086, 20.019], [7.629, 4.648, 21.55], [7.543, 8.869, 17.611], [0.633, 6.088, 20.025], [7.828, 5.267, 15.93], [5.153, 3.389, 15.495], [9.432, 1.096, 16.088], [0.699, 4.991, 16.124], [2.332, 2.462, 17.465], [5.922, 0.863, 15.985], [2.467, 3.726, 15.731], [2.379, 2.251, 19.54], [2.382, 10.224, 19.738], [9.276, 2.558, 17.418], [9.367, 3.928, 15.9], [2.346, 9.068, 15.817], [0.631, 0.838, 20.025], [5.884, 2.248, 19.539], [5.907, 7.672, 17.362], [2.379, 7.502, 19.541], [8.111, 10.727, 14.071], [4.133, 6.086, 20.021], [5.781, 6.112, 15.99], [4.134, 7.453, 21.495], [0.676, 8.853, 17.72], [9.382, 10.222, 19.733], [4.134, 4.646, 21.548], [4.08, 1.087, 17.85], [5.884, 10.22, 19.733], [5.803, 2.415, 17.341], [7.622, 1.144, 17.873], [7.739, 6.354, 17.732], [0.632, 2.205, 21.5], [3.981, 0.335, 14.269], [9.44, 7.699, 17.437], [2.382, 3.5, 21.125], [2.305, 1.106, 15.972], [7.631, 9.896, 21.55], [0.63, 9.898, 21.55], [0.663, 1.105, 17.93], [4.102, 3.641, 17.819], [2.394, 7.681, 17.4], [2.381, 8.75, 21.126], [4.133, 9.895, 21.549], [0.633, 4.648, 21.552], [0.354, 10.088, 14.144], [7.633, 2.205, 21.499], [2.43, 6.259, 15.942], [4.132, 2.204, 21.494], [2.383, 4.972, 19.736], [9.382, 2.251, 19.543], [5.883, 8.748, 21.122], [9.382, 8.749, 21.123], [6.146, 6.99, 14.405], [8.114, 7.198, 12.511], [9.397, 9.057, 15.936], [9.506, 5.746, 13.783], [7.379, 3.631, 17.266], [10.073, 8.23, 14.299], [3.832, 2.553, 13.959], [5.832, 10.079, 13.367], [7.663, 5.965, 14.073], [10.278, 2.01, 13.611], [2.377, 9.629, 13.939], [9.522, 10.606, 11.92], [6.034, 8.863, 15.351], [1.906, 3.45, 8.848]]}, "notes_on_the_results": {"known_limit": "Where our DFT code holds a lanthanide's 4f shell in the core, it uses pslibrary's PAW files with an added f projector. That projector was set by agreement with VASP, so a repeat in VASP isn't wholly independent. "}, "run_times": ["melt and quench of 2 cells with the learned potential PET-MAD, 64 runs (158 atoms): 2,567 to 4,824 s each on 4 vCPUs (AMD EPYC, Intel Xeon).", "r²SCAN relaxation in our DFT code, 128 runs (158 atoms): 110 to 700 s each on 16 vCPUs (AMD EPYC, Intel Xeon).", "HSE06 single point in our DFT code, 4 runs (158 atoms): 462 to 659 s each on 16 vCPUs (AMD EPYC)."]}